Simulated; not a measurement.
{"formula": "SrWO4", "space_group": "Cmc2_1", "property": "spin–orbit splittings at the band edges", "method": {"name": "r²SCAN with spin–orbit coupling", "program": "dft", "known_error": "In our tests on 11 semiconductors with no atom heavier than tellurium, r²SCAN's split-off energies were typically 5% under the measured ones (in Carrier and Wei, arXiv:cond-mat/0403409), while its gaps are usually too narrow, and its spin splittings have had only one test against measurement (Sakano et al., arXiv:1205.3005)."}, "notes": ["The bands, and so the gap, were made self-consistent with spin–orbit coupling, with no atom moved.", "Coordinates of k are in the reciprocal axes of the conventional cell.", "The remaining notes are on the crystal's structure and ground state.", "The gap in r²SCAN is typically 20 to 30% too narrow, by our tests."], "values": {"r²SCAN_gap_without_the_coupling_eV": 2.78, "r²SCAN_gap_with_the_coupling_eV": 2.71, "valence_top_at": "near k = (0.5, 0.17, 0.33)", "conduction_bottom_at": "near k = (0.04, 0, 0)", "valence_spin_splitting_meV": 2, "conduction_spin_splitting_meV": 59, "conduction_spin_splitting_coefficient_α_eV_Å": 0.46}, "structure": {"cell": {"a": 3.872, "b": 14.519, "c": 5.753}, "sites": [["Sr", "4a", 0, 0.1593, 0], ["W", "4a", 0, 0.4103, 0.0429], ["O", "4a", 0, 0.0807, 0.5721], ["O", "4a", 0, 0.3069, 0.2346], ["O", "4a", 0, 0.343, 0.7848], ["O", "4a", 0, 0.4747, 0.3837]], "relaxed_in": "r²SCAN", "starting_structure": "a calculated one from the Alexandria database"}, "ground_state": {"method": "r²SCAN", "program": "dft", "energy_above_hull_meV_per_atom": 99, "magnetic_order": "none"}, "notes_on_the_results": {"notes": ["Without the coupling, neither edge is a threefold level that lies clear of the other bands, so no split-off energy is given.", "Spins at the valence edge: the band's two branches lie 2.3 meV apart. The edge is a valley away from the k-points at which time reversal makes them meet, so it has no linear coefficient.", "Spins at the conduction edge: the band's two branches lie 59 meV apart. The edge lies 0.068 Å⁻¹ from Γ, where time reversal makes them meet, and 13 meV lower than the band there. Near Γ they part by 2αk, with a linear coefficient α of 0.46 eV Å along [1 0 0], 0.10 along [0 1 0], and next to nothing at right angles to both. The spins keep mostly to one axis, along [0 1 0]. Their component along it makes up 93% of their squared length, with each direction of k weighted by its splitting squared. Rashba's pattern makes up 76% of the spins' squared length, with the same weights.", "The remaining notes are on the crystal's structure and ground state.", "The crystal lies 99 meV per atom above another structure of this formula, one from the Materials Project in space group I4_1/a."]}, "run_times": {"this_property": ["r²SCAN+SOC single point with band energies (12 atoms, 60 k-points, with a search for the band edges over many further k-points): 25 s on 16 vCPUs (AMD EPYC)."]}}